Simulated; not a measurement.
{"formula": "CsIrZnH6", "space_group": "P312", "property": "orbital make-up of the electronic states", "method": {"name": "r²SCAN, with Löwdin's projections of the states", "program": "our DFT code", "known_error": "In our tests on 61 crystals, our DFT code and VASP agreed within 0.05 eV on a centre and 1 point on a share nine times in ten, but another choice of orbitals often changes a share by 10 to 60% of itself, and typically moves a centre by 0.1 eV, or by 0.3 for an early metal's d and 0.7 for a metal's p."}, "notes": ["Our DFT code projects the states on free atoms' orbitals, made orthogonal by Löwdin's method, and our own script averages over energy, so counts and shares are approximate.", "A shell's centre is the mean energy of the middle 80% of its filled states, over all its element's atoms, and its marks are the means around their 10% and 90% points. Its count includes its share of the bonds, so a formally empty shell has one too.", "In our tests against measurement (in arXiv:1505.05245 and arXiv:2007.11150), r²SCAN put the d states of Zn and Cd 1.6 to 3.2 eV too high.", "Energies are from the valence-band top, and states are counted down to −12 eV, or −17 for Cs 5p and Zn 3d. A shell may have gaps between its marks, so its centre is a mean and needn't be a level. Weight in a distant band can pull a mark far out, and the centre too.", "The shares of the highest filled and the lowest empty state are means over any states that are degenerate with them. Those within 0.3 eV can differ, since a flatter band nearby can outweigh that state.", "The empty d shell of Cs isn't projected on, so the other atoms' shares take in part of that weight.", "These states are calculated without spin–orbit coupling, which would split Cs 5p and Ir 5d.", "The remaining notes are on the crystal's structure and ground state.", "The gap in r²SCAN is typically 20 to 30% too narrow, by our tests.", "With spin–orbit coupling a gap in r²SCAN is usually too narrow, so it needn't be nearer the real one than the gap without."], "caution": "Some of these results are doubtful; see the notes after them.", "structure": {"cell": {"a": 4.621, "c": 6.574}, "sites": [["Cs", "1a", 0, 0, 0], ["Ir", "1d", "1/3", "2/3", 0.5], ["Zn", "1f", "2/3", "1/3", 0.5], ["H", "6l", 0.0505, 0.3732, 0.3488]], "relaxed_in": "r²SCAN", "starting_structure": "a calculated one from the Alexandria database"}, "values": {"filled_shells": {"Cs 5p": {"electrons_per_atom": 6.0, "centre_eV": -8.23, "lower_mark_eV": -8.5, "upper_mark_eV": -7.3}, "Ir 5d": {"electrons_per_atom": 8.1, "centre_eV": -1.63, "lower_mark_eV": -5.0, "upper_mark_eV": -0.4}, "Zn 3d": {"electrons_per_atom": 10.0, "centre_eV": -5.48, "lower_mark_eV": -6.0, "upper_mark_eV": -4.4}, "H 1s": {"electrons_per_atom": 1.3, "centre_eV": -3.15, "lower_mark_eV": -6.7, "upper_mark_eV": -0.6}}, "shares_within_0.3_eV_of_the_valence_band_top_percent": {"H 1s": 56, "Ir 5d": 36, "Zn 3d": 4, "the rest": 4}, "shares_within_0.3_eV_of_the_conduction_band_bottom_percent": {"H 1s": 19, "Ir 5d": 19, "the rest": 62}, "shares_of_the_highest_filled_state_percent": {"H 1s": 87, "Zn 3d": 5, "Ir 5d": 3, "the rest": 5}, "shares_of_the_lowest_empty_state_percent": {"H 1s": 27, "Ir 5d": 26, "the rest": 47}}, "ground_state": {"method": "r²SCAN", "program": "our DFT code", "energy_above_hull_meV_per_atom": 0, "magnetic_order": "none"}, "notes_on_the_results": {"notes": ["The highest energy at which Cs 5p holds most of the states is −8.01 eV, and the next band begins 0.20 eV above that.", "The rest of the states lies in shells that aren't named, such as most elements' outer s, or in no orbital, as between the atoms. At the conduction-band bottom it is so large that the named shells are a poor description. Most metals' empty p shells aren't projected on, so their neighbours' counts and shares take in part of that weight."]}, "run_times": {"this_property": ["Our DFT code, r²SCAN single point with density of states (9 atoms, 144 k-points, 1,764-point k-mesh for the density of states): 8 s on 16 vCPUs (AMD EPYC)."]}}